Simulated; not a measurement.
{"step": "CH2NH* → CH2* + NH*", "face": "NiAl(110)", "about": "Part of a network of reactions for the thermal atomic layer deposition of NiAl on itself. The slab was cut from the crystal at rev-vdW-DF2's lattice (a = 2.881 Å), and is 6.2 Å thick, with its lowest 50% of atoms held and Al and Ni outermost. In rev-vdW-DF2 it had the lowest surface energy of 8 endings of 5 low-index faces that aren't polar, each in its smallest cell, at chemical potentials midway between those of the film's equilibria with its two neighbouring solids. In rev-vdW-DF2's tests of this slab with Cl, CO and an adatom, a finer k-mesh than the energies' moved an energy of adsorption by up to 0.02 eV (1.2%), a wider cell (where the site was the same) by 0.01 eV (1.1%), and more held layers by 0.04 eV (2.9%), where the percentages are of those energies' mean size.", "method": "Plane-wave PAW DFT in our DFT code. rev-vdW-DF2 made the structures and vibrations, from starts that learned potentials proposed, and r²SCAN+rVV10, optB88-vdW and RPBE are single points on those structures. optB88-vdW is close kin to rev-vdW-DF2, so their agreement shows little, and RPBE has no dispersion, so it binds large fragments too weakly. A star marks what is adsorbed. Each fragment is alone in its cell on a clean face, where a film that grows is crowded and rough. Energies are electronic, with no zero-point energy unless they say so. The slab is Al32Ni32, with its lowest 32 atoms held, in a cell of 0.94 nm² by 22.5 Å, with a dipole correction. Its k-mesh is 2×2 shifted for structures and 3×3 for energies, which are extrapolated from a Gaussian smearing of 0.2 eV. Each energy had a search for lower electronic states. rev-vdW-DF2's also tested for a magnet, and the other methods have spin only where it found one. Wavenumbers are with the slab held still, so by the reduced mass the stretch of a bond to one of its atoms is too low, by up to about half where that atom is much the lighter. Reactants and products are each at their lowest found, and apart, from runs that aren't among those timed here. Free molecules and solids were relaxed in rev-vdW-DF2 too, in cells and meshes of their own, and each method has one cutoff for them and the slab. Atoms count as bonded within 1.22 times the sum of their covalent radii plus 0.1 Å, and hollows of different stacking aren't told apart.", "search": "The learned potential PET-MAD began 18 scans and 40 guesses with the bonds half made, and refined the lowest, which it also tried at 24 other places. Another learned potential climbed from 32 copies of the lowest tops. DFT tried 3 of the lowest paths, and a lower one may exist. Moves between sites and conformers are taken to be faster than the step. One calculator jumped between all these structures, which is the likely cause of any warning on its trajectory's energy.", "known_errors": ["Against 15 barriers of small molecules on Ru, Rh, Ir and NiAl, derived from measurements (three are those of functionals that match molecular beams, one of them RPBE), the mean absolute error was 0.41 eV (46% of the mean size) in rev-vdW-DF2, 0.50 (55%) in r²SCAN+rVV10, 0.35 (39%) in optB88-vdW and 0.16 (18%) in RPBE. On average rev-vdW-DF2 put the 7 from the gas 0.56 eV (77%) too low, the 5 splittings on the surface 0.29 eV (31%) too low and the 3 recombinations 0.28 eV (22%) too high. In rev-vdW-DF2, 29 differences between them of over 0.2 eV (0.87 on average) were 58% off, and 86% had the right sign. So rev-vdW-DF2 missed our pass mark (0.2 eV and 25%, with differences under 50% off and 85% right in sign). RPBE met it. Trends between faces are barely tested. No measured case had a halogen, a precursor or a large ligand, or was on Mo or a silicide.", "A random 162 steps were searched again on PET-MAD alone, about three times as hard and from another seed. In rev-vdW-DF2 its top was over 0.1 eV lower (about 14% of a typical barrier) in 24, and that much higher in 11. Only 10 of the lower ones were converged saddles that lead to the products, and those were at most 0.5 eV lower.", "As a test of the program alone, VASP made r²SCAN+rVV10 single points on the same structures for 1099 steps of smaller fragments without spin. Its barriers differed from our DFT code's by a mean 0.004 eV (0.6% of their mean size), and by at most 0.03."], "outcome": "The top is a saddle that was converged on DFT's forces, with a negative curvature along its mode. DFT relaxations from its two sides gave the structures before and after it. Those could stop at 0.05 eV/Å, so either may be a shelf and no true minimum.", "top_above_the_reactants_eV": {"rev-vdW-DF2": 1.02, "r²SCAN+rVV10": 0.99, "optB88-vdW": 1.02, "RPBE": 1.06, "range": "0.07 eV, 7% of their mean size (0.03 eV without RPBE)"}, "top_above_the_free_molecule_eV": {"rev-vdW-DF2": -0.17, "r²SCAN+rVV10": -0.39, "optB88-vdW": -0.19, "RPBE": 0.69, "range": "1.08 eV, 300% of their mean size (0.22 eV without RPBE)", "signs": "differ, but only by RPBE's"}, "reaction_energy_eV": {"rev-vdW-DF2": -0.06, "r²SCAN+rVV10": -0.19, "optB88-vdW": -0.05, "RPBE": 0.05, "range": "0.24 eV, of values near zero (0.14 eV without RPBE)", "signs": "differ, but only by RPBE's"}, "rates": {"about": "By transition-state theory, at kT/h over the highest in free energy of the top and the two sides, with no tunnelling, diffusion or count of equivalent paths. Where two fragments meet, a constant is per site, and is to be multiplied by both coverages. The adsorbate's atoms vibrate harmonically on a rigid slab, with imaginary modes and those under 50 cm⁻¹ raised to that, which understates the entropy of what is loosely bound.", "°C": [200, 300, 400], "forward": {"rev-vdW-DF2_zero_point_change_to_the_top_eV": -0.13, "rev-vdW-DF2_prefactor_over_the_top_at_300_°C_per_s": "2.1e+13", "log10_rate_constant_per_s": {"rev-vdW-DF2": [3.7, 5.5, 6.7], "r²SCAN+rVV10": [4.0, 5.7, 6.9], "optB88-vdW": [3.7, 5.4, 6.7], "RPBE": [3.3, 5.1, 6.4], "range": [0.7, 0.6, 0.5], "range_without_RPBE": [0.3, 0.3, 0.2]}}, "backward": {"rev-vdW-DF2_zero_point_change_to_the_top_eV": 0.02, "rev-vdW-DF2_prefactor_over_the_top_at_300_°C_per_s": "1.1e+13", "log10_rate_constant_per_s": {"rev-vdW-DF2": [1.3, 3.4, 4.8], "r²SCAN+rVV10": [0.2, 2.4, 4.0], "optB88-vdW": [1.3, 3.4, 4.9], "RPBE": [2.1, 4.0, 5.4], "range": [1.9, 1.6, 1.4], "range_without_RPBE": [1.1, 1.0, 0.9]}}, "from_the_gas": {"about": "Of an ideal gas that is trapped at every collision, and then either leaves or takes this step, on 15 sites a nm².", "collisions_per_site_and_s_at_10_Pa": [15000.0, 14000.0, 13000.0], "log10_chance_per_collision": {"rev-vdW-DF2": [-2.3, -2.5, -2.7], "r²SCAN+rVV10": [-0.2, -0.7, -1.1], "optB88-vdW": [-2.0, -2.3, -2.5], "RPBE": [-11.4, -10.1, -9.1], "range": [11.2, 9.4, 8.0], "range_without_RPBE": [2.1, 1.8, 1.6]}}}, "in_rev-vdW-DF2": {"apart": {"CH2NH*": "C to 1 Al; N to 1 Al and 1 Ni", "CH2*": "C to 1 Al and 2 Ni", "NH*": "N to 2 Al and 1 Ni"}, "along_the_path": {"before": {"eV_against_the_top_on_the_structures_mesh": -1.02, "parting_C1–N4_Å": 1.48, "bonded": "C to 1 Ni; N to 2 Al"}, "top": {"eV_against_the_top_on_the_structures_mesh": 0.0, "parting_C1–N4_Å": 2.31, "bonded": "C to 1 Ni; N to 2 Al and 1 Ni"}, "after": {"eV_against_the_top_on_the_structures_mesh": -1.13, "parting_C1–N4_Å": 3.92, "bonded": "C to 2 Al and 1 Ni; N to 2 Al and 1 Ni"}}, "at_the_top": {"bonds_to_the_slab_Å": {"C1–Ni(s)": [1.84], "N4–Al(s)": [1.92, 1.93], "N4–Ni(s)": [2.04]}, "own_bonds_Å": {"C1–H2": 1.1, "C1–H3": 1.1, "N4–H5": 1.02}, "bader_charge_e": -1.49, "bader_charges_e": {"C1": -0.29, "H2": 0.03, "H3": 0.03, "N4": -1.63, "H5": 0.37}, "work_function_eV": {"clean": 4.89, "with_it": 4.32}, "d_band_centre_of_the_bonded_atoms_when_clean_eV": -1.53, "largest_move_of_a_slab_atom_Å": 0.2, "wavenumbers_cm-1": "225i 111 215 403 483 508 557 650 695 798 891 1351 2944 3022 3401", "structure_Å": "C1 0.00 0.00 1.66; H2 0.45 0.80 2.27; H3 -0.59 -0.68 2.30; N4 -1.88 1.24 1.16; H5 -2.22 1.47 2.10; Ni(s) 0.41 -0.35 -0.09; Al(s) -0.55 2.10 0.05; Al(s) -2.24 -0.30 0.06; Ni(s) -3.14 2.14 -0.17"}}, "notes": ["No barrier was sought between the gas and its adsorbed state."], "run_times": ["a search for a fragment's poses with the learned potential PET-MAD (69 atoms): 107 s on 16 vCPUs (AMD EPYC).", "a search for a step's saddles with the learned potential PET-MAD (69 atoms): 333 s on 16 vCPUs (AMD EPYC).", "rev-vdW-DF2 search for a saddle and its ends in our DFT code, with the learned potential PET-MAD choosing the steps, 2 runs (69 atoms): 314 to 558 s each on 16 vCPUs (AMD EPYC).", "rev-vdW-DF2 relaxation of a slab in our DFT code (64 atoms): 23 s on 16 vCPUs (AMD EPYC).", "rev-vdW-DF2 single point on a slab in our DFT code, with a search for lower electronic states, 3 runs (64 to 69 atoms): 11 to 252 s each on 16 vCPUs (AMD EPYC).", "r²SCAN+rVV10 single point on a slab in our DFT code, with a search for lower electronic states, 2 runs (64 to 69 atoms): 71 to 118 s each on 16 vCPUs (AMD EPYC).", "optB88-vdW single point on a slab in our DFT code, with a search for lower electronic states, 2 runs (64 to 69 atoms): 18 to 51 s each on 16 vCPUs (AMD EPYC).", "RPBE single point on a slab in our DFT code, with a search for lower electronic states, 2 runs (64 to 69 atoms): 17 to 38 s each on 16 vCPUs (AMD EPYC).", "searches for saddles and their ends with a learned potential, and not DFT (69 atoms): 8 s on one shared H100.", "rev-vdW-DF2 force constants of an adsorbate by finite differences in our DFT code (69 atoms): 365 s on 16 vCPUs (AMD EPYC)."]}